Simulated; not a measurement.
{"formula": "YCuAgAl", "space_group": "F-43m", "property": "relaxed structure and formation energy", "method": {"name": "r²SCAN", "program": "dft", "known_error": "On alloys and other crystals with few anions or none in our tests, it missed measured formation enthalpies by 0.05 eV per atom and volumes by 1.5% on average. Its competing phases and elements may have used any of our builds. Put on one zero, their energies agreed within 0.13 meV per atom in nine of ten, but about one magnetic run in fifty ended in another state."}, "notes": ["A learned potential took the relaxation's first steps, and DFT finished it. No distortion of lower symmetry was looked for, except any that an order of spins or orbitals brings, so the crystal may be unstable against one.", "The hull is built from a list of measured and predicted phases of these elements, in the same method. Most of those were relaxed by a learned potential and then loosely by DFT, which in a few left the potential's cell as it was.", "In our tests the cohesive energies of 22 transition metals missed by 0.4 eV per atom on average, and a compound carries its elements' errors in proportion.", "The states at the Fermi level are averaged over about 0.1 eV.", "The formation energy is relative to hcp Y (ferromagnetic in r²SCAN, unlike the real metal; the moments lower that metal by about 40 meV per Y atom), fcc Cu, fcc Ag and fcc Al.", "Our list of phases has no other structure of this formula, so none was compared."], "structure": {"cell": {"a": 6.626}, "sites": [["Y", "4a", 0, 0, 0], ["Cu", "4c", 0.25, 0.25, 0.25], ["Ag", "4d", 0.75, 0.75, 0.75], ["Al", "4b", 0.5, 0.5, 0.5]], "relaxed_in": "r²SCAN", "before_relaxation": {"source": "a calculated one from the Open Quantum Materials Database", "space_group": "F-43m", "cell": {"a": 6.67}, "sites": [["Y", "4a", 0, 0, 0], ["Cu", "4c", 0.25, 0.25, 0.25], ["Ag", "4d", 0.75, 0.75, 0.75], ["Al", "4b", 0.5, 0.5, 0.5]]}}, "values": {"formation_energy_eV_per_atom": -0.317, "energy_above_hull_meV_per_atom": 102, "cohesive_energy_eV_per_atom": 3.94, "band_gap_eV": 0.0, "states_at_fermi_level_per_eV_per_atom": 0.34, "unenhanced_sommerfeld_coefficient_mJ_per_K2_per_mol_of_atoms": 0.8, "density_g_per_cm3": 6.56, "volume_Å3_per_atom": 18.18, "magnetic_order": "none", "dimensions_of_bonding": 3, "is_polar": false, "nearest_neighbours_Å": {"Cu–Al": 2.87, "Y–Ag": 2.87, "Y–Cu": 2.87}, "neighbours": {"Y": "4 Cu at 2.87 Å, 4 Ag at 2.87 Å and 6 Al at 3.31 Å", "Cu": "4 Al at 2.87 Å, 4 Y at 2.87 Å and 6 Ag at 3.31 Å", "Ag": "4 Y at 2.87 Å, 4 Al at 2.87 Å and 6 Cu at 3.31 Å", "Al": "4 Cu at 2.87 Å, 4 Ag at 2.87 Å and 6 Y at 3.31 Å"}, "lowest_mixture_of_other_formulas": [{"formula": "Y2Cu5Al5", "space_group": "Pmmm", "share_of_atoms": 0.5, "formation_energy_eV_per_atom": -0.481, "structure_is_from": "Alexandria"}, {"formula": "YAg2", "space_group": "I4/mmm", "share_of_atoms": 0.375, "formation_energy_eV_per_atom": -0.315, "structure_is_from": "the Materials Project"}, {"formula": "YCuAl", "space_group": "P-62m", "share_of_atoms": 0.125, "formation_energy_eV_per_atom": -0.483, "structure_is_from": "the Materials Project"}], "energy_above_that_mixture_meV_per_atom": 102}, "notes_on_the_results": {"notes": ["No lower state came from starting with parallel or opposed spins."]}, "run_times": {"relaxation_and_ground_state": ["The learned potential PET-MAD, first guess at the structure, which DFT may not use (4 atoms): 18 s on 4 vCPUs (AMD EPYC).", "r²SCAN single point, 8 runs: from 3 s (4 atoms, 432 k-points, light settings) to 31 s (8 atoms, 256 k-points, spin-polarised, light settings) on 4 vCPUs, summing to 82 s.", "r²SCAN relaxation, 2 runs (4 atoms, 4 steps): 6 s (8×8×8 k-mesh) and 10 s (14×14×14 k-mesh) on 4 vCPUs.", "r²SCAN single point with band energies (4 atoms, 9×9×9 k-mesh, bands at 108 k-points): 6 s on 4 vCPUs (AMD EPYC).", "Together these used 8.1 vCPU-minutes."]}}